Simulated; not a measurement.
{"formula": "RbZn4As3", "space_group": "R-3m", "property": "refractive index and optical absorption", "method": {"name": "r²SCAN by independent particles, moved to HSE06's gap, without excitons, local fields, phonons or spin–orbit coupling", "program": "dft", "known_error": "In our tests on 54 crystals with direct gaps over 1.2 eV, it missed the refractive index measured below the gap by 3% on average, while Abbe numbers were about a quarter too high, and absorption near the edge was often only half the measured."}, "caution": "Some of these results are doubtful; see the notes after them.", "structure": {"cell": {"a": 4.168, "c": 35.956}, "sites": [["Rb", "3a", 0, 0, 0], ["Zn", "6c", 0, 0, 0.196], ["Zn", "6c", 0, 0, 0.4172], ["As", "3b", 0, 0, 0.5], ["As", "6c", 0, 0, 0.2636]], "relaxed_in": "r²SCAN", "starting_structure": "a guess, made by putting other elements into another crystal's structure, and relaxing or resizing it with learned potentials"}, "values": {"refractive_index_at_long_wavelengths": 3.31, "electronic_permittivity": 11.0, "refractive_index_at_589_nm": 3.81, "refractive_index_at_589_nm_by_polarisation": {"across c": 3.87, "along c": 3.76}, "birefringence_at_long_wavelengths": 0.28, "birefringence_at_589_nm": 0.103, "abbe_number": null, "onset_of_direct_absorption_at_1_per_μm_eV": 1.43, "onset_above_band_gap_eV": 0.8, "onset_of_direct_absorption_at_10_per_μm_eV": 1.87, "direct_absorption_at_589_nm_per_μm": 27, "efficiency_of_an_ideal_solar_cell_0.5_μm_thick_by_direct_absorption_percent": 13.4}, "ground_state": {"method": "r²SCAN", "program": "dft", "energy_above_hull_meV_per_atom": 20, "magnetic_order": "none"}, "notes_on_the_results": {"notes": ["Every transition is moved up by 0.34 eV, which makes the least direct gap 0.63 eV, as in HSE06. That is also its band gap.", "The transition across r²SCAN's least direct gap, at Γ, is weak: its Kane energy 2|p|²/m is 0.91 eV, as a mean over polarisations (1.4 across c and 0.00 along c). That is summed over the 2 transitions within about 0.03 eV of the lowest. The first transition at that point whose mean Kane energy is 1 eV or more lies 0.79 eV higher.", "Direct absorption that is under 1 per μm, but can still matter in a thick piece, begins at the least direct gap of 0.63 eV.", "Some polarisation reaches 1 per μm at 1.42 eV, and at 1.78 eV all of them do, a spread of 0.37 eV. By axis, it is first reached at 1.42 eV across c and 1.78 eV along c.", "Up to 8 eV, the mean ε₂, smoothed by 0.1 eV, has peaks of 0.41 at 0.8 eV, 8.9 at 2.1 eV, 19 at 3.7 eV and 19 at 4.7 eV.", "Light of 589 nm lies above the direct gap, so the index there is the real part of a complex one, which we haven't tested and which can change fast with the wavelength. The mean index doesn't rise from 656 nm to 486, where it is 4.39 and 3.37, so it has no Abbe number.", "Sunlight (AM1.5G) offers 61.3 mA/cm² above the band gap of 0.63 eV, of which a film 500 nm thick on a mirror, with no reflection at its front, absorbs 41.7. With only the radiative loss of a perfect absorber with that gap, a film's efficiency would be 13.4%. That is as uncertain as the absorption near the edge.", "The shift exceeds the gap that it corrects, so the strength of the absorption near the edge is uncertain.", "Spin–orbit coupling, which is left out, narrows the least direct gap by 0.11 eV, and may move the onsets by as much.", "The onsets share the error of HSE06's gap. In our tests on 27 semiconductors to which it gave under 1 eV, HSE06 missed the measured gap by 0.2 eV on average.", "The remaining notes are on the crystal's structure and ground state.", "The crystal lies 20 meV per atom above another structure of this formula, a measured one (COD 4326074) in space group P4/mmm.", "In r²SCAN, a gap as narrow as this crystal's is often half the real one, or less."]}, "run_times": {"this_property": ["HSE06 single point with band energies, 2 runs (8 atoms, 100 k-points): 21 s (bands at 2 k-points) and 35 s (bands at 3 k-points) on 16 vCPUs.", "r²SCAN single point with independent-particle optics (8 atoms, 196 k-points, 86 bands, k·p interpolation between the k-points): 17 s on 4 vCPUs (AMD EPYC).", "r²SCAN single point with independent-particle optics (8 atoms, 196 k-points, 1 k-point for the optics, 11 empty bands): 7 s on 4 vCPUs (AMD EPYC).", "Together these used 17 vCPU-minutes."]}}